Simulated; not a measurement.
{"formula": "RbYbF3", "space_group": "Pm-3m", "property": "orbital make-up of the electronic states", "method": {"name": "r²SCAN, with Löwdin's projections of the states", "program": "our DFT code", "known_error": "In our tests on 61 crystals, our DFT code and VASP agreed within 0.05 eV on a centre and 1 point on a share nine times in ten, but another choice of orbitals often changes a share by 10 to 60% of itself, and typically moves a centre by 0.1 eV, or by 0.3 for an early metal's d and 0.7 for a metal's p."}, "notes": ["Our DFT code projects the states on free atoms' orbitals, made orthogonal by Löwdin's method, and our own script averages over energy, so counts and shares are approximate.", "A shell's centre is the mean energy of the middle 80% of its filled states, over all its element's atoms, and its marks are the means around their 10% and 90% points. Its count includes its share of the bonds, so a formally empty shell has one too.", "What a shell has below the lowest energy that is counted, as in the 2s bands of N, O and F, is left out, so its count can be short.", "Energies are from the Fermi level, and states are counted down to −12 eV, or −17 for Rb 4p. A shell may have gaps between its marks, so its centre is a mean and needn't be a level. Weight in a distant band can pull a mark far out, and the centre too.", "Densities of states are of both spins, and are converged to about 5%, except beside narrow peaks and in dips. Those at the Fermi level are averaged over about 0.1 eV, so beside a steep edge they take in its tail.", "The empty d shell of Rb isn't projected on, though those of Ca, Sr and Ba are. So the other atoms' figures take in part of that weight, and can read up to about a fifth higher than they would beside one of those three.", "The rest of the states lies in shells that aren't named, such as most elements' outer s, or in no orbital, as between the atoms. Most metals' empty p shells aren't projected on, so their neighbours' counts and shares take in part of that weight.", "The d shell of Yb is wide enough to take in part of the neighbours' states, so its weight in the filled states and at the Fermi level can be too high.", "These states are calculated without spin–orbit coupling, which would split Rb 4p and Yb 4f.", "The remaining notes are on the crystal's structure and ground state.", "r²SCAN binds trivalent Yb too weakly, by about 0.6 eV for each Yb atom beyond its usual error, and divalent YbCl₂ by 0.4, in our tests against measurement.", "r²SCAN can give a metal moments that are too large, or that the real one lacks, and can choose the wrong order."], "caution": "The crystal's structure or ground state is in some doubt; see the notes after the results.", "structure": {"cell": {"a": 4.542}, "sites": [["Rb", "1a", 0, 0, 0], ["Yb", "1b", 0.5, 0.5, 0.5], ["F", "3c", 0, 0.5, 0.5]], "relaxed_in": "r²SCAN", "starting_structure": "a calculated one from the Materials Project"}, "values": {"filled_shells": {"Rb 4p": {"electrons_per_atom": 5.9, "centre_eV": -14.63, "lower_mark_eV": -14.7, "upper_mark_eV": -14.6}, "Yb 5d": {"electrons_per_atom": 0.7, "centre_eV": -8.61, "lower_mark_eV": -9.0, "upper_mark_eV": -8.2}, "Yb 4f": {"electrons_per_atom": 13.9, "centre_eV": -0.19, "lower_mark_eV": -0.3, "upper_mark_eV": -0.1}, "F 2p": {"electrons_per_atom": 5.6, "centre_eV": -8.29, "lower_mark_eV": -9.0, "upper_mark_eV": -7.8}}, "states_at_the_fermi_level_per_eV_per_atom": null, "mean_states_per_eV_per_atom_in_ranges_from_the_fermi_level": {"−1.5 to 0 eV": 1.87, "−0.3 to 0 eV": 9.31, "0 to 0.3 eV": 0.11, "0 to 1.5 eV": 0.1}, "shares_at_the_fermi_level_percent": {"Yb 4f": 97, "F 2p": 1, "the rest": 2}, "states_at_the_fermi_level_per_eV_per_atom_of_its_element": null}, "ground_state": {"method": "r²SCAN", "program": "our DFT code", "energy_above_hull_meV_per_atom": 20, "magnetic_order": "ferromagnetic", "kind_of_order_is_decided_in_this_method": false}, "notes_on_the_results": {"notes": ["No value is given for the states at the Fermi level, since the states vary too steeply with energy there for an average to describe them.", "Within 1.5 eV of the Fermi level the density of states, per eV and atom and averaged over about 0.1 eV, is highest (11.03) at −0.20 eV. It stays above half of that from −0.33 to −0.08 eV. Unaveraged, it is under 0.002, as in a gap or a very light band, from about −7.65 to −0.65 eV.", "The remaining notes are on the crystal's structure and ground state.", "Another structure of this formula, one built by analogy in space group Pnma, lies 5 meV per atom below the crystal.", "The magnetic order is undecided, since no order with opposed spins was tried.", "r²SCAN puts ytterbium's filled 4f states too high, which often closes a gap, and then makes its magnetic order unreliable. In that functional the crystal's electrons nearly fill whole bands, so the real one may well be a semiconductor.", "Its moment on Yb probably comes from its 4f states lying too high, since divalent Yb has none."]}, "run_times": {"this_property": ["Our DFT code, r²SCAN single point with density of states (5 atoms, 8×8×8 k-mesh, 15×15×15 k-mesh for the density of states, spin-polarised): 35 s on 4 vCPUs (AMD EPYC)."]}}